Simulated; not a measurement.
{"formula": "BaPd2O4", "space_group": "I4_1/a", "property": "orbital make-up of the electronic states", "method": {"name": "r²SCAN, with Löwdin's projections of the states", "program": "our DFT code", "known_error": "In our tests on 61 crystals, our DFT code and VASP agreed within 0.05 eV on a centre and 1 point on a share nine times in ten, but another choice of orbitals often changes a share by 10 to 60% of itself, and typically moves a centre by 0.1 eV, or by 0.3 for an early metal's d and 0.7 for a metal's p."}, "notes": ["Our DFT code projects the states on free atoms' orbitals, made orthogonal by Löwdin's method, and our own script averages over energy, so counts and shares are approximate.", "A shell's centre is the mean energy of the middle 80% of its filled states, over all its element's atoms, and its marks are the means around their 10% and 90% points. Its count includes its share of the bonds, so a formally empty shell has one too.", "What a shell has below the lowest energy that is counted, as in the 2s bands of N, O and F, is left out, so its count can be short.", "Energies are from the Fermi level, and states are counted down to −12 eV, or −17 for Ba 5p. A shell may have gaps between its marks, so its centre is a mean and needn't be a level. Weight in a distant band can pull a mark far out, and the centre too.", "Densities of states are of both spins, and are converged to about 5%, except beside narrow peaks and in dips. Those at the Fermi level are averaged over about 0.1 eV, so beside a steep edge they take in its tail.", "The rest of the states lies in shells that aren't named, such as most elements' outer s, or in no orbital, as between the atoms. Most metals' empty p shells aren't projected on, so their neighbours' counts and shares take in part of that weight.", "The empty d shell of Ba is projected on for the shares, and not for the counts.", "The d shell of Ba is wide enough to take in part of the neighbours' states, so its weight at the Fermi level can be too high.", "These states are calculated without spin–orbit coupling, which would split Ba 5p.", "The remaining notes are on the crystal's structure and ground state.", "Without a U, r²SCAN can turn an insulating oxide or halide with moments into a metal.", "r²SCAN can give a metal moments that are too large, or that the real one lacks, and can choose the wrong order."], "structure": {"origin_choice": 2, "cell": {"a": 6.293, "c": 10.314}, "sites": [["Ba", "4a", 0, 0.25, 0.125], ["Pd", "8d", 0, 0, 0.5], ["O", "16f", 0.148, 0.0128, 0.3313]], "relaxed_in": "r²SCAN", "starting_structure": "a calculated one from the Materials Project"}, "values": {"filled_shells": {"Ba 5p": {"electrons_per_atom": 5.9, "centre_eV": -10.95, "lower_mark_eV": -11.1, "upper_mark_eV": -9.6}, "Pd 4d": {"electrons_per_atom": 8.2, "centre_eV": -2.93, "lower_mark_eV": -5.7, "upper_mark_eV": -0.6}, "O 2p": {"electrons_per_atom": 5.0, "centre_eV": -3.09, "lower_mark_eV": -5.8, "upper_mark_eV": -0.7}}, "states_at_the_fermi_level_per_eV_per_atom": 0.46, "mean_states_per_eV_per_atom_in_ranges_from_the_fermi_level": {"−1.5 to 0 eV": 1.03, "−0.3 to 0 eV": 0.57, "0 to 0.3 eV": 0.4, "0 to 1.5 eV": 0.19}, "shares_at_the_fermi_level_percent": {"O 2p": 47, "Pd 4d": 46, "Ba 5d": 2, "the rest": 5}, "states_at_the_fermi_level_per_eV_per_atom_of_its_element": {"Ba 5d": 0.061, "Pd 4d": 0.74, "O 2p": 0.37}}, "ground_state": {"method": "r²SCAN", "program": "our DFT code", "energy_above_hull_meV_per_atom": 76, "magnetic_order": "ferromagnetic"}, "notes_on_the_results": {"notes": ["Within 1.5 eV of the Fermi level the density of states, per eV and atom and averaged over about 0.1 eV, is highest (1.34) at −0.95 eV. It stays above half of that from −2.38 to −0.23 eV, which reaches beyond those 1.5 eV. Within 1.5 eV of the Fermi level it is lowest (0.000) at +1.35 eV."]}, "run_times": {"this_property": ["Our DFT code, r²SCAN single point with density of states, 2 runs (14 atoms, 7×7×7 k-mesh, 13×13×13 k-mesh for the density of states, spin-polarised): 59 to 79 s each on 16 vCPUs (AMD EPYC).", "Of these, the runs added for the analysis of the shells (methods run: r²SCAN) used 16 vCPU-minutes.", "Of these, the runs added for the analysis of the Fermi level (methods run: r²SCAN) used 21 vCPU-minutes.", "A calculation may also rest on runs that weren't added for it."]}}